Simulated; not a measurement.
{"formula": "SrMnCr2O8", "space_group": "P-3m1", "property": "Bader charges", "method": {"name": "r²SCAN+U (U = 1.7 eV on Mn and 1 eV on Cr), with Bader's analysis of the density", "program": "our DFT code", "known_error": "In our tests on over 100 crystals, our DFT code's and VASP's mean charges of an element differed by 0.01 e in the median, and by about 0.3 e at most, in perchlorates, where our DFT code's match a calculation with all the electrons."}, "notes": ["Sites are numbered by element in the order of the structure's list, and are given only where an element's atoms differ by 0.05 e or more.", "A Bader charge is not an oxidation state: in a salt it's usually smaller, and in an alloy it also counts how the atoms share the space.", "Our own script averages the atoms' charges, and gives any maximum of the density on a bond between two like atoms of a non-metal or metalloid to those atoms.", "The remaining notes are on the crystal's structure and ground state.", "In our tests on oxides of divalent Mn or Ni, the gap in r²SCAN with a U was mostly too narrow, by up to 1.8 eV.", "r²SCAN+U can choose the wrong magnetic order, or give one to a crystal that really has none."], "caution": "The crystal's structure or ground state is in some doubt; see the notes after the results.", "values": {"mean_charges_e": {"Sr": 1.71, "Mn": 1.71, "Cr": 2.2, "O": -0.98}, "charges_of_unlike_sites_e": {"O1": -0.89, "O2": -1.01}, "mean_basin_volumes_Å3": {"Sr": 17.2, "Mn": 9.5, "Cr": 7.2, "O": 16.5}}, "structure": {"cell": {"a": 5.464, "c": 6.912}, "sites": [["Sr", "1a", 0, 0, 0], ["Mn", "1b", 0, 0, 0.5], ["Cr", "2d", "1/3", "2/3", 0.2259], ["O", "2d", "1/3", "2/3", 0.992], ["O", "6i", 0.1677, 0.8323, 0.3005]], "relaxed_in": "r²SCAN+U (U = 1.7 eV on Mn and 1 eV on Cr)", "starting_structure": "a calculated one from the Alexandria database"}, "ground_state": {"method": "r²SCAN+U", "program": "our DFT code", "energy_above_hull_meV_per_atom": 65, "magnetic_order": "ferromagnetic", "kind_of_order_is_decided_in_this_method": false}, "notes_on_the_results": {"notes": ["The basins leave out 3% of the cell, where the density is under 0.001 electrons per bohr³.", "The remaining notes are on the crystal's structure and ground state.", "The magnetic order is undecided, since the lowest states are too close to rank with confidence.", "The gap depends on the order: in r²SCAN+U and on the same k-points, another state, with opposed spins and no net moment, has a gap that is 0.08 eV wider."]}, "run_times": {"this_property": ["Our DFT code, r²SCAN+U single point with Bader charges (12 atoms, 288 k-points, spin-polarised): 40 s on 4 vCPUs (AMD EPYC)."]}}